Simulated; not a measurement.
{"formula": "Ag2HgGeTe3S", "space_group": "Cm", "property": "phonon spectrum", "method": {"name": "harmonic phonons by finite displacements in r²SCAN+rVV10", "program": "The DFT code for the forces and phonopy 4.13 for the dynamical matrices, with our own scripts for the force constants, their interpolation and the sums", "known_error": "In our tests of r²SCAN on insulators without moments, the highest optical frequency at Γ, without any longitudinal shift, was typically 1.3% from the measured one (91 crystals) and the entropy at 298 K 1.2% (62), with nine in ten within about 6 and 4%, but one soft polar mode was 30% too low. Those tests had phonopy's usual interpolation, and not this one, which hasn't been tested against measurement. It's least sure for the softest sound waves, which it can make too stiff or too soft, and so for the displacements, above all in layers, chains or molecules."}, "notes": ["The force constants are from frozen waves at 6 distinct wavevectors, on a superlattice that is at least 12 Å across.", "The LO–TO splitting is from Born charges and ε∞ found by perturbation theory with r²SCAN.", "The optical frequencies at Γ are without the shift of the longitudinal modes.", "The sums over the modes are given whether or not the crystal survives to each temperature, and leave out anharmonicity and thermal expansion.", "An instability between the calculated wavevectors could be missed, as could a weak one to a uniform strain.", "The Debye temperature is that of a Debye spectrum with the same mean frequency, and can lie far from the usual one, which rests on the sound waves.", "Wavevectors q are in the reciprocal axes of the conventional cell. After ≡ comes the shortest equivalent one.", "The values leave out spin–orbit coupling.", "The remaining notes are on the crystal's structure and ground state.", "r²SCAN+rVV10 puts Cu's and Ag's filled d levels too high, so such a compound's gap is typically 0.6 to 1.1 eV too narrow, and can close."], "values": {"has_imaginary_modes": false, "highest_frequency_cm-1": 375, "optical_frequencies_at_gamma_cm-1": [19, 27, 36, 42, 57, 57, 89, 95, 96, 127, 127, 132, 132, 142, 143, 163, 208, 212, 226, 246, 360], "highest_longitudinal_frequency_at_gamma_cm-1": 375, "frequencies_at_zone_boundary_cm-1": {"q = (0, 0, 1/2)": [16, 22, 25, 28, 34, 36, 48, 53, 72, 83, 94, 105, 122, 126, 129, 132, 139, 146, 169, 210, 211, 231, 248, 364], "q = (1, 0, 0) ≡ (0, 1, 0)": [18, 22, 26, 29, 31, 34, 47, 56, 70, 89, 91, 104, 121, 123, 130, 135, 136, 149, 171, 208, 211, 230, 246, 364], "q = (1/2, 1/2, 0)": [20, 21, 27, 32, 35, 44, 52, 59, 67, 88, 94, 101, 119, 126, 132, 135, 138, 147, 164, 207, 212, 231, 249, 362], "q = (1/2, 1/2, 1/2)": [20, 23, 27, 31, 35, 43, 51, 57, 75, 85, 94, 101, 119, 126, 129, 132, 142, 147, 163, 206, 212, 227, 249, 365], "q = (1, 0, 1/2)": [21, 24, 25, 26, 30, 40, 43, 47, 73, 93, 100, 102, 121, 122, 131, 137, 137, 146, 163, 212, 215, 227, 248, 365]}, "dispersion_cm-1": {"(ζ, 0, 0)": {"ζ = 0": [0, 0, 0, 19, 29, 36, 43, 57, 57, 92, 96, 98, 127, 127, 132, 133, 142, 144, 163, 208, 213, 236, 246, 362], "ζ = 1/4*": [14, 15, 20, 27, 33, 33, 43, 57, 57, 90, 97, 99, 126, 128, 131, 133, 141, 143, 164, 209, 212, 235, 246, 362], "ζ = 1/2*": [18, 23, 23, 28, 30, 41, 50, 57, 62, 87, 96, 100, 125, 127, 132, 133, 138, 145, 166, 211, 211, 232, 247, 363], "ζ = 3/4*": [18, 24, 26, 28, 30, 40, 46, 57, 68, 88, 93, 103, 123, 124, 132, 134, 136, 147, 169, 210, 211, 230, 247, 364], "ζ = 1": [18, 22, 26, 29, 31, 34, 47, 56, 70, 89, 91, 104, 121, 123, 130, 135, 136, 149, 171, 208, 211, 230, 246, 364]}, "(0, ζ, 0)": {"ζ = 0": [0, 0, 0, 19, 27, 37, 42, 57, 57, 89, 95, 98, 127, 127, 132, 137, 142, 143, 163, 212, 212, 226, 251, 360], "ζ = 1/4*": [13, 16, 22, 24, 30, 40, 44, 53, 62, 88, 93, 100, 125, 128, 132, 134, 141, 146, 164, 210, 213, 226, 250, 360], "ζ = 1/2*": [21, 24, 26, 29, 33, 43, 48, 59, 63, 83, 92, 101, 122, 127, 131, 132, 140, 149, 166, 208, 213, 227, 249, 362], "ζ = 3/4*": [21, 25, 28, 30, 32, 37, 46, 60, 67, 87, 90, 103, 122, 124, 129, 134, 138, 149, 169, 209, 211, 229, 247, 363], "ζ = 1": [18, 22, 26, 29, 31, 34, 47, 56, 70, 89, 91, 104, 121, 123, 130, 135, 136, 149, 171, 208, 211, 230, 246, 364]}, "(0, 0, ζ)": {"ζ = 0": [0, 0, 0, 19, 27, 36, 42, 57, 58, 90, 96, 96, 127, 127, 132, 134, 142, 144, 163, 208, 213, 231, 246, 364], "ζ = 1/8*": [10, 11, 17, 20, 28, 35, 43, 56, 58, 89, 96, 97, 127, 127, 131, 134, 142, 143, 164, 208, 212, 231, 246, 364], "ζ = 1/4*": [17, 20, 21, 25, 32, 32, 48, 54, 58, 87, 97, 100, 125, 127, 130, 133, 141, 144, 166, 209, 212, 231, 247, 364], "ζ = 3/8*": [18, 21, 24, 27, 34, 34, 50, 53, 65, 85, 96, 103, 123, 127, 129, 132, 140, 145, 168, 209, 211, 231, 248, 364], "ζ = 1/2": [16, 22, 25, 28, 34, 36, 48, 53, 72, 83, 94, 105, 122, 126, 129, 132, 139, 146, 169, 210, 211, 231, 248, 364]}}, "density_of_states": {"bin_width_cm-1": 20, "percent_of_modes": [3, 19, 11, 4, 9, 5, 18, 6, 4, 0, 8, 4, 4, 0, 0, 0, 0, 0, 4]}, "mean_frequency_cm-1": 119, "mean_frequency_by_element_cm-1": {"Ag": 76, "Hg": 55, "Ge": 180, "Te": 108, "S": 237}, "debye_temperature_of_the_mean_frequency_K": 228, "widest_gap_cm-1": 109, "branch_groups": [{"branches": 12, "range_cm-1": [0, 106], "kinetic_energy_percent": {"Ag": 39, "Te": 30, "Hg": 20}}, {"branches": 6, "range_cm-1": [117, 149], "kinetic_energy_percent": {"Te": 70, "Ag": 18}}, {"branches": 1, "range_cm-1": [162, 171], "kinetic_energy_percent": {"Te": 53, "Ge": 28, "S": 18}}, {"branches": 2, "range_cm-1": [206, 215], "kinetic_energy_percent": {"Ge": 61, "Te": 26}}, {"branches": 1, "range_cm-1": [226, 236], "kinetic_energy_percent": {"S": 66, "Ge": 19}}, {"branches": 1, "range_cm-1": [246, 251], "kinetic_energy_percent": {"S": 83, "Ag": 12}}, {"branches": 1, "range_cm-1": [360, 375], "kinetic_energy_percent": {"S": 68, "Ge": 31}}], "zero_point_energy_meV_per_atom": 22.1, "vibrational_free_energy_meV_per_atom": {"50 K": 20, "100 K": 11, "200 K": -21, "298 K": -64, "600 K": -240, "1000 K": -533}, "vibrational_entropy_J_per_K_mol_atoms": {"50 K": 11.5, "100 K": 22.6, "200 K": 37.3, "298 K": 46.7, "600 K": 63.8, "1000 K": 76.4}, "isochoric_heat_capacity_J_per_K_mol_atoms": {"50 K": 12.7, "100 K": 19.1, "200 K": 23.0, "298 K": 24.0, "600 K": 24.7, "1000 K": 24.9}, "isochoric_specific_heat_at_298_K_J_per_g_K": 0.212, "mean_on_site_force_constant_N_per_m": {"Ag": 54, "Hg": 59, "Ge": 173, "Te": 109, "S": 122}, "rms_displacement_along_one_axis_at_298_K_Å": {"Ag": 0.204, "Hg": 0.196, "Ge": 0.121, "Te": 0.146, "S": 0.138}, "rms_displacement_along_one_axis_at_0_K_Å": {"Ag": 0.057, "Hg": 0.049, "Ge": 0.045, "Te": 0.044, "S": 0.056}, "rms_displacement_by_axis_at_298_K_Å": {"Ag": {"a": 0.193, "b": 0.212, "c": 0.204}, "Hg": {"a": 0.219, "b": 0.167, "c": 0.178}, "Ge": {"a": 0.126, "b": 0.119, "c": 0.118}, "Te": {"a": 0.152, "b": 0.147, "c": 0.141}, "S": {"a": 0.122, "b": 0.15, "c": 0.131}}}, "structure": {"cell": {"a": 8.753, "b": 8.765, "c": 7.413, "beta": 125.43}, "sites": [["Ag", "4b", 0, 0.217, 0], ["Hg", "2a", 0.4256, 0, 0.5103], ["Ge", "2a", 0.9636, 0, 0.5453], ["Te", "2a", 0.3332, 0, 0.8138], ["Te", "4b", 0.3771, 0.2689, 0.2792], ["S", "2a", 0.8436, 0, 0.7389]], "relaxed_in": "r²SCAN+rVV10", "starting_structure": "a calculated one from the Open Quantum Materials Database"}, "ground_state": {"method": "r²SCAN+rVV10", "program": "dft", "energy_above_hull_meV_per_atom": 37, "magnetic_order": "none"}, "notes_on_the_results": {"notes": ["For the interpolation, each force constant, apart from the dipoles' part, which is summed by Ewald's method, is shared among its pair's periodic images, with weights that fall as the seventh power of their distance, and the shares are then adjusted to meet Born and Huang's conditions of rotational invariance and zero stress. That leaves the modes at the superlattice's own wavevectors as they were calculated.", "The zone's boundary is listed only where a wave doubles the cell. The softest mode there has 65% of its kinetic energy on Ag and 32% on Te. Ag moves furthest.", "The dispersion's lines are in the reciprocal axes of the conventional cell, and run from Γ up to the wave that doubles the primitive cell. A point with * is interpolated, which is least sure for the lowest branches, and can make a real mode imaginary, or an imaginary one real. At ζ = 0 the longitudinal modes have their shift for that direction."]}, "run_times": {"this_property": ["r²SCAN+rVV10 single point, 121 runs: from 14 s (8 atoms, 256 k-points) to 90 s (16 atoms, 128 k-points) on 16 vCPUs, summing to 74 min.", "r²SCAN DFPT permittivity and Born charges with their ground state (8 atoms, 180 k-points, further k-points of its own for the field's response): 2.1 min on 16 vCPUs (AMD EPYC).", "phonopy, phonon spectrum and thermal properties from given force constants (8 atoms): 2 s on 4 vCPUs (AMD EPYC).", "phonopy, phonon spectrum and thermal properties from given force constants (8 atoms): 8 s on 1 vCPU (Intel Xeon).", "phonopy, phonon density of states from given force constants (8 atoms): 3 s on 1 vCPU (Intel Xeon).", "phonopy, phonon dispersion from given force constants (8 atoms): 1 s on 1 vCPU (Intel Xeon).", "Together these used 20 vCPU-hours."]}}